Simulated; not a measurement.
{"formula": "Zr2VZn", "space_group": "P4/mmm", "property": "electric field gradients and quadrupole couplings", "method": {"name": "r²SCAN", "program": "dft", "known_error": "In our tests on 74 crystals, none a known magnet or with a U, 83 quadrupole couplings lay typically 10% from the measured ones, but small ones can be far off, and in four salts with nearly degenerate d orbitals Fe's Mössbauer splittings were mostly 1.6 to 3 times too large."}, "notes": ["The gradients are for atoms at rest. Vzz is the tensor's principal value of largest size. A coupling is the size of eQVzz/h, for the isotope's tabulated quadrupole moment Q (Stone, IAEA, INDC(NDS)-0833, 2021).", "The gradients are those of the magnetic state, whose order, uneven filling of the orbitals or slight distortion can give a site a gradient or an asymmetry that the structure's symmetry forbids. Where it makes a site's atoms differ, the largest is given. An NQR line leaves out the hyperfine field of that order, which would split it.", "The remaining notes are on the crystal's structure and ground state.", "r²SCAN can give a metal moments that are too large, or that the real one lacks, and can choose the wrong order."], "caution": "Some of these results are doubtful; see the notes after them.", "structure": {"cell": {"a": 3.363, "c": 6.706}, "sites": [["Zr", "2g", 0, 0, 0.253], ["V", "1c", 0.5, 0.5, 0], ["Zn", "1d", 0.5, 0.5, 0.5]], "relaxed_in": "r²SCAN", "starting_structure": "a calculated one from the Alexandria database"}, "values": {"sites": {"Zr": {"Vzz_1e21_V_per_m2": 0.03}, "V": {"Vzz_1e21_V_per_m2": 2.09, "asymmetry": 0.0, "Vzz_axis": "along c", "isotope": "51V", "quadrupole_coupling_size_MHz": 2.63, "highest_NQR_line_MHz": 0.563}, "Zn": {"Vzz_1e21_V_per_m2": -0.58, "asymmetry": 0.0, "isotope": "67Zn", "quadrupole_coupling_size_MHz": 1.71, "highest_NQR_line_MHz": 0.514}}}, "ground_state": {"method": "r²SCAN", "program": "dft", "energy_above_hull_meV_per_atom": 0, "magnetic_order": "antiferromagnetic"}, "notes_on_the_results": {"notes": ["By Löwdin's projections, V's d orbitals hold 3.81 electrons, and dxy + dx²−y² − (dxz + dyz)/2 − dz² is +0.01, with z along the axis of Vzz. These counts move charge from anions to cations, so they compare only between sites with like neighbours, and to about 0.03 electron. A positive imbalance makes Vzz more positive, but uneven p orbitals, which aren't counted, often outweigh it.", "At Zr and Zn, a coarser mesh of k-points may change the gradient by up to a quarter, or by 0.04 × 10²¹ V/m² where it is small.", "At Zr the asymmetry comes out as 0.00, and 91Zr's coupling and highest NQR line as 0.133 and 0.04 MHz. Only Vzz is given as a value, and it shows only that the gradient is near zero, since in a metal so small a one may be mostly the k-mesh's noise."]}, "run_times": {"this_property": ["r²SCAN single point with electric field gradients, 2 runs (8 atoms, spin-polarised): 33 s (1,210 k-points) and 41 s (2,592 k-points) on 16 vCPUs (Intel Xeon).", "r²SCAN single point (8 atoms, 1,568 k-points, spin-polarised): 24 s on 16 vCPUs (AMD EPYC).", "Together these used 26 vCPU-minutes."]}}